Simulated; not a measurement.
{"formula": "CaB4O7", "space_group": "Pmn2_1", "property": "spin–orbit splittings at the band edges", "method": {"name": "r²SCAN with spin–orbit coupling", "program": "dft", "known_error": "In our tests on 11 semiconductors with no atom heavier than tellurium, r²SCAN's split-off energies were typically 5% under the measured ones (in Carrier and Wei, arXiv:cond-mat/0403409), while its gaps are usually too narrow, and its spin splittings have had only one test against measurement (Sakano et al., arXiv:1205.3005)."}, "notes": ["The bands, and so the gap, were made self-consistent with spin–orbit coupling, with no atom moved.", "Coordinates of k are in the reciprocal axes of the conventional cell.", "The remaining notes are on the crystal's structure and ground state.", "A real form can lie above another if it is made at high pressure or temperature. DFT can also misrank two forms, as r²SCAN puts rutile above anatase, and hcp Co above bcc.", "The gap in r²SCAN is typically 20 to 30% too narrow, by our tests."], "caution": "The crystal's structure or ground state is in some doubt; see the notes after the results.", "values": {"r²SCAN_gap_without_the_coupling_eV": 7.11, "r²SCAN_gap_with_the_coupling_eV": 7.11, "valence_top_at": "zone-boundary point k = (0.5, 0.5, 0.5)", "conduction_bottom_at": "Γ", "valence_spin_splitting_meV": 0, "valence_spin_splitting_coefficient_α_eV_Å": "under 0.05", "conduction_spin_splitting_meV": 0, "conduction_spin_splitting_coefficient_α_eV_Å": "under 0.05"}, "structure": {"cell": {"a": 10.583, "b": 4.367, "c": 4.191}, "sites": [["Ca", "2a", 0, 0.1952, 0], ["B", "4b", 0.1205, 0.673, 0.4934], ["B", "4b", 0.2493, 0.8218, 0.0163], ["O", "2a", 0, 0.7831, 0.6033], ["O", "4b", 0.1336, 0.7229, 0.153], ["O", "4b", 0.1378, 0.3522, 0.5706], ["O", "4b", 0.2251, 0.8629, 0.6572]], "relaxed_in": "r²SCAN", "starting_structure": "a calculated one from the Materials Project"}, "ground_state": {"method": "r²SCAN", "program": "dft", "energy_above_hull_meV_per_atom": 6, "magnetic_order": "none"}, "notes_on_the_results": {"notes": ["Without the coupling, neither edge is a threefold level that lies clear of the other bands, so no split-off energy is given.", "Spins at the valence edge: the band's two branches lie within 1 meV of each other. Near the zone-boundary point k = (0.5, 0.5, 0.5) they have no splitting that is linear in k, or one with a coefficient under 0.05 eV Å.", "Spins at the conduction edge: the band's two branches lie within 1 meV of each other. Near Γ they have no splitting that is linear in k, or one with a coefficient under 0.05 eV Å.", "The remaining notes are on the crystal's structure and ground state.", "The crystal lies 6 meV per atom above another structure of this formula, one from the Materials Project in space group P2_1/c."]}, "run_times": {"this_property": ["r²SCAN+SOC single point with band energies (24 atoms, 60 k-points, with a search for the band edges): 2.1 min on 16 vCPUs (AMD EPYC)."]}}